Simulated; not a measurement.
{"formula": "CuMg14FeO16", "space_group": "P4/mmm", "property": "electric field gradients and quadrupole couplings", "method": {"name": "r²SCAN+U (U = 2.5 eV on Fe)", "program": "dft", "known_error": "In our tests on 74 crystals, none a known magnet or with a U, 83 quadrupole couplings lay typically 10% from the measured ones, but small ones can be far off, and in four salts with nearly degenerate d orbitals Fe's Mössbauer splittings were mostly 1.6 to 3 times too large."}, "notes": ["The gradients are for atoms at rest. Vzz is the tensor's principal value of largest size. A coupling is the size of eQVzz/h, for the isotope's tabulated quadrupole moment Q (Stone, IAEA, INDC(NDS)-0833, 2021). A site's number counts its element's sites in the structure's order.", "The remaining notes are on the crystal's structure and ground state.", "r²SCAN binds monovalent Cu in oxides too weakly against divalent Cu and the metal, by about 0.1 eV for each Cu atom in our test against measurement. So it makes Cu₂O unstable against CuO and Cu, though the real one is stable.", "r²SCAN+U can choose the wrong magnetic order, or give one to a crystal that really has none."], "caution": "Some of these results are doubtful; see the notes after them.", "values": {"sites": {"Cu": {"Vzz_1e21_V_per_m2": 17.1, "asymmetry": 0.0, "Vzz_axis": "along c (towards a neighbouring O)", "isotope": "63Cu", "quadrupole_coupling_size_MHz": 91.2, "highest_NQR_line_MHz": 45.6}, "Mg1": {"Vzz_1e21_V_per_m2": -0.99, "asymmetry": 0.82, "isotope": "25Mg", "quadrupole_coupling_size_MHz": 4.77, "highest_NQR_line_MHz": 1.3}, "Mg2": {"Vzz_1e21_V_per_m2": 0.29, "asymmetry": 0.74, "isotope": "25Mg", "quadrupole_coupling_size_MHz": 1.41, "highest_NQR_line_MHz": 0.39}, "Mg3": {"Vzz_1e21_V_per_m2": -0.27, "asymmetry": 0.08, "isotope": "25Mg", "quadrupole_coupling_size_MHz": 1.29, "highest_NQR_line_MHz": 0.386}, "Mg4": {"Vzz_1e21_V_per_m2": 0.18, "asymmetry": 0.59, "isotope": "25Mg", "quadrupole_coupling_size_MHz": 0.856, "highest_NQR_line_MHz": 0.242}, "Fe": {"Vzz_1e21_V_per_m2": 13.3, "asymmetry": 0.06}, "O1": {"Vzz_1e21_V_per_m2": 6.47, "asymmetry": 0.0, "isotope": "17O", "quadrupole_coupling_size_MHz": 4.0, "highest_NQR_line_MHz": 1.2}, "O2": {"Vzz_1e21_V_per_m2": 2.13, "asymmetry": 0.05, "isotope": "17O", "quadrupole_coupling_size_MHz": 1.32, "highest_NQR_line_MHz": 0.396}, "O3": {"Vzz_1e21_V_per_m2": 0.42, "asymmetry": 0.46, "isotope": "17O", "quadrupole_coupling_size_MHz": 0.26, "highest_NQR_line_MHz": 0.075}, "O4": {"Vzz_1e21_V_per_m2": 0.25, "asymmetry": 0.25, "isotope": "17O", "quadrupole_coupling_size_MHz": 0.152, "highest_NQR_line_MHz": 0.045}, "O5": {"Vzz_1e21_V_per_m2": 1.24, "asymmetry": 0.12, "isotope": "17O", "quadrupole_coupling_size_MHz": 0.77, "highest_NQR_line_MHz": 0.23}, "O6": {"Vzz_1e21_V_per_m2": 1.48, "asymmetry": 0.18, "isotope": "17O", "quadrupole_coupling_size_MHz": 0.918, "highest_NQR_line_MHz": 0.274}}}, "structure": {"cell": {"a": 8.455, "c": 4.193}, "sites": [["Cu", "1a", 0, 0, 0], ["Mg", "2f", 0, 0.5, 0], ["Mg", "4j", 0.247, 0.247, 0], ["Mg", "4m", 0.2491, 0, 0.5], ["Mg", "4o", 0.2478, 0.5, 0.5], ["Fe", "1c", 0.5, 0.5, 0], ["O", "1b", 0, 0, 0.5], ["O", "1d", 0.5, 0.5, 0.5], ["O", "2e", 0, 0.5, 0.5], ["O", "4k", 0.2502, 0.2502, 0.5], ["O", "4l", 0.2586, 0, 0], ["O", "4n", 0.2506, 0.5, 0]], "relaxed_in": "r²SCAN+U (U = 2.5 eV on Fe)", "starting_structure": "a calculated one from the Materials Project"}, "ground_state": {"method": "r²SCAN+U", "program": "dft", "energy_above_hull_meV_per_atom": 39, "magnetic_order": "ferrimagnetic", "kind_of_order_is_decided_in_this_method": false}, "notes_on_the_results": {"notes": ["At Cu, a coarser mesh of k-points changes the gradient by 8%.", "By Löwdin's projections, Cu's d orbitals hold 9.52 electrons, and dxy + dx²−y² − (dxz + dyz)/2 − dz² is +0.45, with z along the axis of Vzz. These counts move charge from anions to cations, so they compare only between sites with like neighbours, and to about 0.03 electron. A positive imbalance makes Vzz more positive, but uneven p orbitals, which aren't counted, often outweigh it.", "At Mg1, Mg2, Mg3, Mg4, Fe, O1, O2, O3, O4, O5 and O6, a coarser mesh of k-points may change the gradient by up to a quarter, or by 0.04 × 10²¹ V/m² where it is small.", "The gradients are those of the magnetic state, whose order, uneven filling of the orbitals or slight distortion can give a site a gradient or an asymmetry that the structure's symmetry forbids. Where it makes a site's atoms differ, the largest is given. Vzz runs from +0.27 to +0.29 at Mg2 and from +0.17 to +0.25 at O4. An NQR line leaves out the hyperfine field of that order, which would split it.", "Where the asymmetry is near 1, Vzz's sign and axis say little.", "The remaining notes are on the crystal's structure and ground state.", "The magnetic order is undecided, since the lowest states are too close to rank with confidence.", "The electrons with a U may settle in several states, and this is the lowest that a search found in this cell.", "The ground state's Fermi level lies about 1.0 eV below a gap of about 1.0 eV, with 1 hole between them for every 32 atoms.", "The crystal comes out as a metal with its U, which suits insulators: a U favours moments, and an order of charges or orbitals that would open a gap can be missed."]}, "run_times": {"this_property": ["r²SCAN+U single point with electric field gradients, 2 runs (32 atoms, spin-polarised): 41 s (180 k-points) and 73 s (324 k-points) on 16 vCPUs (AMD EPYC).", "r²SCAN+U single point (32 atoms, 704 k-points, spin-polarised): 2.3 min on 16 vCPUs (AMD EPYC).", "Together these used 67 vCPU-minutes."]}}